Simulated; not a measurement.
{"formula": "Ti3Pd4Au", "space_group": "Pmma", "property": "magnetic ground state among collinear orders", "method": {"name": "r²SCAN", "program": "dft", "known_error": "On metals with no moment on V to Ni or in an f shell in our tests, it told rightly whether a magnet has a net moment or is an antiferromagnet in 4 of 7, gave moments to 7 of 18 that have no magnetic order, and made weak magnets' moments several times too large. Its competing phases and elements may have used any of our builds. Put on one zero, their energies agreed within 0.13 meV per atom in nine of ten, but about one magnetic run in fifty ended in another state."}, "notes": ["The moments are spins alone, and a site's is that within a sphere whose radius is about 0.4 of its atom's shortest bond.", "A label such as Ti1 counts that element's sites, in the structure's order.", "The values with spin–orbit coupling rest on a further run, with no atom moved and the spins started along c. All the others leave it out.", "r²SCAN can give a metal moments that are too large, or that the real one lacks, and can choose the wrong order."], "caution": "Some of these results are doubtful; see the notes after them.", "values": {"magnetic_order": "antiferromagnetic", "kind_of_order_is_decided_in_this_method": true, "net_moment_μB_per_formula_unit": 0.0, "site_moments_μB": {"Ti1": [0.49, -0.49], "Ti2": [0.69, -0.69]}, "with_spin_orbit": {"sizes_of_spin_moments_μB": {"Ti": {"from": 0.0, "to": 0.69}}}, "without_it_on_the_same_k_points": {"sizes_of_spin_moments_μB": {"Ti": {"from": 0.0, "to": 0.69}}}, "list_of_orders": [{"order": "the ground state's order (spins opposed in none of the Ti1–Ti2 pairs at 2.92 Å, all at 3.75 Å, none of the Ti1–Ti1 pairs at 4.57 Å and all at 5.66 Å)", "energy_meV_per_magnetic_atom": -5.7}, {"order": "spins opposed in none of the Ti1–Ti2 pairs at 2.92 Å, all at 3.75 Å, none of the Ti1–Ti1 pairs at 4.57 Å, all of the Ti3–Ti3 pairs at 4.80 Å and none of the Ti1–Ti1 pairs at 5.66 Å (0.4 to 0.7 μB on Ti)", "energy_meV_per_magnetic_atom": -4.2}, {"order": "spins opposed in none of the Ti1–Ti2 pairs at 2.92 Å, none at 3.75 Å, none of the Ti1–Ti1 pairs at 4.57 Å and all at 5.66 Å", "energy_meV_per_magnetic_atom": -3.2}, {"order": "parallel spins (0.5 μB on Ti)", "energy_meV_per_magnetic_atom": 0}]}, "structure": {"cell": {"a": 9.157, "b": 5.634, "c": 4.8}, "sites": [["Ti", "2a", 0, 0, 0], ["Ti", "2e", 0.25, 0, 0.3801], ["Ti", "2f", 0.25, 0.5, 0.3471], ["Pd", "4h", 0, 0.247, 0.5], ["Pd", "4k", 0.25, 0.2464, 0.8585], ["Au", "2b", 0, 0.5, 0]], "relaxed_in": "r²SCAN", "starting_structure": "a calculated one from the Alexandria database"}, "ground_state": {"method": "r²SCAN", "program": "dft", "energy_above_hull_meV_per_atom": 82}, "notes_on_the_results": {"notes": ["By their coarse meshes of k-points, the list's energies can be several meV off.", "Spins are parallel out to 2.93 Å, and opposed in all of the Ti1–Ti2 pairs at 3.75 Å and in none of the Ti1–Ti1 pairs at 4.58 Å.", "This is the lowest state found from 35 collinear starts. The list's distances and energies, per magnetic atom, are from rougher runs with fewer k-points, on the structure relaxed from parallel spins. With the two compared states relaxed and with the full k-points, this state lies 6.6 meV per magnetic atom below parallel spins. The list leaves out further states, from +26 up. The atoms that count as magnetic here are 2/3 of the Ti."]}}